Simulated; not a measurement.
{"formula": "InAlP2Se8", "space_group": "P222", "property": "dielectric response", "method": {"name": "r²SCAN perturbation theory for the field, and r²SCAN+rVV10 finite displacements for the vibrations, at 0 K", "program": "dft", "known_error": "In our tests against measurements, in r²SCAN, electronic permittivities of main-group and closed-shell compounds were typically 4% too high (65 crystals), and static ones under 20 were 4% off (85, mostly measured at room temperature)."}, "notes": ["The indices and the reflectance, at normal incidence, hold well below the gap and above the vibrations, and the polarisability is by Clausius and Mossotti's relation. A single permittivity is a mean over directions, and the single index and the reflectance follow from the mean electronic permittivity. The principal indices are listed lowest first, and the birefringence is their spread.", "Tensors have x along a and y in the plane of a and b, and a Born tensor is that of the atom at its site's listed position, with a row for each direction of the field. An element's sites are numbered in the structure's order.", "The listed frequencies are harmonic, at Γ and transverse, with each degenerate set given once. Stability away from Γ wasn't calculated.", "The remaining notes are on the crystal's structure and ground state.", "The gap in r²SCAN+rVV10 is typically 20 to 30% too narrow, by our tests."], "caution": "Some of these results are doubtful; see the notes after them.", "structure": {"cell": {"a": 6.009, "b": 6.404, "c": 9.333}, "sites": [["In", "1a", 0, 0, 0], ["Al", "1g", 0, 0.5, 0.5], ["P", "1c", 0, 0.5, 0], ["P", "1h", 0.5, 0.5, 0.5], ["Se", "4u", 0.2202, 0.2906, 0.1293], ["Se", "4u", 0.2709, 0.2908, 0.6208]], "relaxed_in": "r²SCAN+rVV10", "starting_structure": "a calculated one, made by putting other elements into a structure from the Materials Project or the Crystallography Open Database and relaxing it with the learned potential PET-OMat"}, "values": {"static_permittivity": 6.65, "electronic_permittivity": 5.07, "ionic_permittivity": 1.57, "refractive_index": 2.25, "principal_refractive_indices": [2.212, 2.269, 2.276], "birefringence": 0.064, "reflectance_below_the_gap": 0.148, "electronic_polarisability_Å3_per_formula_unit": 49.4, "static_permittivity_tensor": [[7.09, 0, 0], [0, 7.04, 0], [0, 0, 5.81]], "electronic_permittivity_tensor": [[5.18, 0, 0], [0, 5.15, 0], [0, 0, 4.89]], "born_charges_e": [{"site": "In", "mean": 2.43, "tensor": [[1.2, 0, 0], [0, 4.57, 0], [0, 0, 1.51]]}, {"site": "Al", "mean": 2.11, "tensor": [[3.84, 0, 0], [0, 0.73, 0], [0, 0, 1.75]]}, {"site": "P1", "mean": 2.09, "tensor": [[1.03, 0, 0], [0, 3.79, 0], [0, 0, 1.45]]}, {"site": "P2", "mean": 2.11, "tensor": [[4.07, 0, 0], [0, 0.99, 0], [0, 0, 1.28]]}, {"site": "Se1", "mean": -1.1, "tensor": [[-0.64, 0.19, -0.1], [0.37, -1.93, 0.39], [-0.22, 0.07, -0.72]]}, {"site": "Se2", "mean": -1.08, "tensor": [[-1.89, -0.09, 0.07], [-0.13, -0.59, 0.18], [-0.07, 0.36, -0.77]]}], "infrared_active_frequencies_cm-1": [25, 35, 41, 42, 50, 61, 68, 83, 86, 114, 119, 122, 133, 169, 198, 198, 204, 241, 293, 322, 363, 406, 414, 419, 422, 457, 481], "permittivity_that_each_adds": [0.02, 0.05, 0.02, 0.06, 0.1, 0.03, 0.07, 0.08, 0.03, 0.0, 0.0, 0.0, 0.0, 0.2, 0.0, 0.01, 0.01, 0.23, 0.03, 0.0, 0.44, 0.04, 0.01, 0.09, 0.02, 0.04, 0.0], "other_optical_frequencies_cm-1": [81, 88, 192, 196, 228, 237], "highest_polar_longitudinal_frequency_cm-1": 481}, "ground_state": {"method": "r²SCAN+rVV10", "program": "dft", "energy_above_hull_meV_per_atom": 81, "magnetic_order": "none"}, "notes_on_the_results": {"notes": ["Of the 1.57 that the ions add to the mean permittivity, 0.44 comes from the vibration at 363 cm⁻¹ (kinetic energy 51% Al, 33% P and 16% Se), 0.23 from that at 241 cm⁻¹ (58% Se and 36% In) and 0.20 from that at 169 cm⁻¹ (65% Se and 32% In). The lowest vibration that adds 0.1 or more is at 50 cm⁻¹ (51% Se and 46% In), and adds 0.10. The polar vibrations' mean frequency, weighted by what each adds and taken over inverse squares, is 103 cm⁻¹. That leaves out those under 41 cm⁻¹, which together add only 0.07.", "The lowest optical vibration's kinetic energy is 89% Se, and the highest one's 55% P and 36% Al.", "In this method a strain lowers the structure's energy, so it is mechanically unstable, and these values are for it undistorted."]}, "run_times": {"this_property": ["r²SCAN+rVV10 finite-difference Γ-point phonons with their ground state (12 atoms, 54 k-points): 8.1 min on 4 vCPUs (Intel Xeon 6975P-C).", "r²SCAN DFPT permittivity and Born charges with their ground state (12 atoms, 54 k-points, further k-points of its own for the field's response): 81 s on 4 vCPUs (Intel Xeon 6975P-C).", "Together these used 38 vCPU-minutes."]}}